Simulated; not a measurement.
{"formula": "Ba3SrTa2O9", "space_group": "P-3m1", "property": "point defect", "of": {"defect": "Ba vacancy", "site": ["Ba", "2d", "1/3", "2/3", 0.3108]}, "method": {"name": "r²SCAN supercell at one k-point, searched from several starting structures in PBEsol, corrected for its size, and set against HSE06's band edges", "program": "VASP 6.6.1, with our DFT code for the band edges and the permittivity, and pydefect 0.10.1 for the correction"}, "notes": ["The band edges are HSE06's, by our DFT code, 4.9 eV apart. Aligned by the mean electrostatic potential, HSE06's valence-band top lies 0.72 eV below r²SCAN's, and its conduction-band bottom 0.29 eV above r²SCAN's, whose gap is 3.94 eV with the supercell's settings. These values leave out spin–orbit coupling, which narrows the ground state's gap by 0.11 eV. Unless it is said below, a deep level stays put while those edges move, so its depth changes by that edge's shift.", "Only the nearest neighbours are listed, so longer bonds may be left out.", "The remaining notes are on the crystal's structure and ground state.", "In a wide-gap oxide of Ti, V, Nb, Ta, Mo or W, the gap in r²SCAN is typically 0 to 15% below the measured edge of absorption, by our tests.", "With spin–orbit coupling a gap in r²SCAN is usually too narrow, so it needn't be nearer the real one than the gap without."], "caution": "Some of these results are doubtful; see the notes after them.", "structure": {"cell": {"a": 5.962, "c": 7.571}, "sites": [["Ba", "1a", 0, 0, 0], ["Ba", "2d", "1/3", "2/3", 0.3108], ["Sr", "1b", 0, 0, 0.5], ["Ta", "2d", "1/3", "2/3", 0.8354], ["O", "3e", 0.5, 0, 0], ["O", "6i", 0.1781, 0.8219, 0.7001]], "relaxed_in": "r²SCAN", "starting_structure": "a calculated one from the Materials Project"}, "values": {"stable_charges": null, "transition_levels": null, "formation_energy_with_fermi_level_at_valence_band_top_eV": null, "formation_energy_with_fermi_level_in_mid_gap_eV": null}, "ground_state": {"method": "r²SCAN", "program": "our DFT code", "energy_above_hull_meV_per_atom": 0, "magnetic_order": "none"}, "notes_on_the_results": {"notes": ["By its imaginary polar vibration the perfect crystal would distort at 0 K, and these numbers are for the undistorted form.", "Charges from +2 to −2 were calculated, in a supercell of 60 atoms whose images lie 9.6 Å apart. There, at one mean-value k-point, away from Γ, VASP relaxed 39 defect structures with PBEsol, and then, with r²SCAN, the best at each charge that the defect held. A relaxation stops, often at its first step in the second functional, once it is predicted to gain under 4 meV more in the first or 8 meV in the second, and that gain is counted. One that runs out of steps may have up to 50 meV left. The size correction (after Kumagai and Oba) uses a static permittivity taken as 27 to over 200 by axis. In our DFT code's perturbation theory with r²SCAN a polar vibration is imaginary, at 55i cm⁻¹, so the crystal has no static permittivity of its own, and that vibration is taken as real and very soft. Of two sites it is on the one that is lowest at a charge of −2, by 0.81 eV in PBEsol. Its other charges were started only there, and on another site its levels may differ.", "The defect's levels aren't settled, since the perfect crystal itself gains by the distortion that the defect sets off.", "What follows is what came out all the same, and none of it is settled. Started from the distortion around one of the defect's states, the perfect supercell falls by 0.26 eV in PBEsol, and each state's energy may hold a gain of that kind. As the Fermi level rises through the gap, the defect's charge goes from +1 to −1, then −2. (+1/−1) lies 0.86 eV above the valence-band top and 4.08 eV below the conduction-band bottom. It takes more than one electron at once, but there the charge 0 lies 0.06 eV higher, so near that a negative U isn't shown. (−1/−2) lies 1.15 eV above the valence-band top and 3.79 eV below the conduction-band bottom: its hole traps itself on a pair of O that were 2.69 Å apart. That comes from the closed shell's own orbital, counted from the band edge, which avoids the self-interaction that spreads such a carrier. This level moves with that edge, so HSE06's shift is no part of its depth.", "At a charge of −2, its 12 nearest O (at first 2.92 to 3.35 Å away) move by up to 0.4 Å outwards. At a charge of +1, with one unpaired electron and 87% of the atoms' spin on two O, one O atom nearby moves 1.2 Å towards the site, and then has 1 O at 1.35 Å, while 2 other O atoms move 0.8 to 0.9 Å towards the site. At a charge of −1 the defect has the trapped hole. It is shared by two O, which close from 2.69 to 2.27 Å and hold 57% and 32% of its orbital.", "At a charge of 0 it can rearrange, but the best such structure that was found misses being stable by 0.06 eV where it comes nearest: its 12 nearest O (at first 2.92 to 3.35 Å away) move by up to 0.3 Å outwards and 0.6 Å inwards, and two O have formed a bond of 1.48 Å.", "Formation energy, not settled: −0.15 eV with the Fermi level in mid-gap (1.92 eV at the valence-band top and −5.09 eV at the conduction-band bottom), under the conditions of growth that favour the defect most, with a chemical potential, counted from the element at 0 K, of −5.06 eV for Ba, in equilibrium with O₂ gas at 1000 K and 1 bar, solid Ba₅Ta₄O₁₅ from the Materials Project and solid Sr₅Ta₄O₁₅ from the Materials Project. Under the conditions that favour it least, it costs 4.74 eV more. Where the energy is below zero, the defect would form until it had moved the Fermi level.", "At a charge of −1 the defect can capture an electron from the conduction-band bottom, which frees 3.79 eV. Its luminescence isn't settled, since its levels aren't, so these numbers are only for information. The atoms then move, by 4.4 amu^½ Å in mass-weighted distance, and give 1.73 eV to phonons, so the emission peaks at 2.06 eV. Of that relaxation, 0.51 eV is the correction for the cell's size, mostly for the ions' polarisation beyond it. The motion and its forces are only those within the cell. By the forces that set off that motion, the phonons' mean energy is 49 meV, and so the Huang–Rhys factor is 35. That makes the band 0.69 eV wide at half its height in the cold, and 0.80 eV at 300 K. The two states' parabolas cross 0.61 eV up, which is the classical barrier to capture without light. Any error in HSE06's gap passes into these energies.", "At a charge of 0 at least one starting structure didn't settle, or rearranged the whole cell, and is left out. At a charge of 0 or above, the vacancy's holes can bond the anions around it in many ways. So further starting structures brought those anions together, or moved one towards the empty site. The most promising new structures, if any, were also relaxed in r²SCAN, and count where it finds them clearly lower. A still lower one isn't ruled out.", "These further numbers aren't settled. A state at a charge of +2 isn't counted, since this method can't put a further, loosely held hole on the same footing as the trapped first one. If it is counted, then by r²SCAN's own states, at +2, +1, 0, −1 and −2, without the trapped one, (+2/0) lies 0.97 eV above the valence-band top.", "Another form of this crystal is 2 meV per atom lower, so this one may be unstable to a distortion that this supercell can't hold."], "on_the_method": {"known_error": "This sort of defect wasn't checked systematically, but donors' levels deeper than 0.1 eV were 0.4 eV from measured ones on average, and anion vacancies' 0.6 eV; formation energies were 0.5 eV off for Schottky and Frenkel pairs, nearly all in halides, and a like calculation of neutral oxygen vacancies was 0.8 eV off."}}, "run_times": {"this_property": ["Our DFT code, r²SCAN single point (15 atoms, 48 k-points): 7 s on 4 vCPUs (AMD EPYC).", "Our DFT code, HSE06 single point with band energies (15 atoms, 36 k-points, bands at 1 k-point): 33 s on 16 vCPUs (AMD EPYC).", "Our DFT code, r²SCAN single point with band energies (15 atoms, 100 k-points, bands at 4 k-points): 10 s on 4 vCPUs (AMD EPYC).", "Our DFT code, r²SCAN DFPT Γ-point phonons, permittivity and Born charges with their ground state (15 atoms, 48 k-points, further k-points of its own for the field's response): 25 s on 16 vCPUs (AMD EPYC).", "pydefect, finite-size charge corrections, 41 runs: 2 to 9 s each on 4 vCPUs, summing to 2.6 min.", "Its runs, timed or not, include those on the perfect crystal, and any on an element, but not those behind its hull of competing phases."]}}